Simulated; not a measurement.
{"formula": "Mg2AgSn2", "space_group": "Cmmm", "property": "Mössbauer parameters", "of": {"nucleus": "119Sn"}, "method": {"name": "r²SCAN", "program": "dft", "known_error": "In our tests its isomer shifts missed 27 measured ones by 0.12 mm/s on average, and its splittings were typically a quarter off, and too large for tin(II)."}, "notes": ["The parameters are for atoms at rest. Velocities are for the γ ray of 23.87 keV. The splitting has the sign of eQVzz, for the excited level's tabulated quadrupole moment Q of −132 mb (Stone, IAEA, INDC(NDS)-0833, 2021).", "The isomer shift is against CaSnO₃ or SnO₂, from the density at the nucleus by a straight line that is fitted to the measured shifts of 27 sites. How well it ranks similar crystals hasn't been tested.", "Spin–orbit coupling is left out, which can move the gradients at and beside Sn. In our tests it moved some heavy elements' by next to nothing, and Bi's in Bi₂Se₃ by over half.", "The remaining notes are on the crystal's structure and ground state.", "r²SCAN puts grey tin, the reference for Sn, about 0.1 eV per atom too far below white tin, the metal (against the real difference in Mehl et al., arXiv:2010.07168). So a metal's formation energy can be about 0.1 eV too high for each Sn atom, as our fit to measured intermetallics also finds, with a wide scatter. That changes its energy above the hull only where elemental Sn is a competing phase."], "structure": {"cell": {"a": 3.307, "b": 21.023, "c": 3.21}, "sites": [["Mg", "4i", 0, 0.0808, 0], ["Ag", "2c", 0.5, 0, 0.5], ["Sn", "4j", 0, 0.3161, 0.5]], "relaxed_in": "r²SCAN", "starting_structure": "a calculated one from the Alexandria database"}, "values": {"sites": {"Sn": {"isomer_shift_mm_per_s": 2.61, "quadrupole_splitting_mm_per_s": -0.19, "Vzz_1e21_V_per_m2": 2.27, "asymmetry": 0.18, "Vzz_axis": "along a (towards a neighbouring Sn)"}}}, "ground_state": {"method": "r²SCAN", "program": "dft", "energy_above_hull_meV_per_atom": 95, "magnetic_order": "none"}, "notes_on_the_results": {"notes": ["At Sn, a coarser mesh of k-points changes the quadrupole splitting by 0.04 mm/s.", "By Löwdin's projections, Sn's valence shell holds 1.70 s and 2.85 p electrons, of which the p orbital along the axis of Vzz holds 0.90 electrons, and the two across it 0.98 each on average. These counts move charge from anions to cations, so they compare only between sites with like neighbours, and to about 0.03 electron. In our tests an imbalance of under 0.2 electron followed the gradient poorly. In a few test crystals an s electron was worth about +3.6 mm/s of shift, and a p electron −0.4."]}, "run_times": {"this_property": ["r²SCAN single point with electric field gradients (5 atoms, 3,600 k-points): 12 s on 16 vCPUs (AMD EPYC).", "r²SCAN single point with electric field gradients (5 atoms, 1,600 k-points): 20 s on 4 vCPUs (AMD EPYC).", "r²SCAN single point (5 atoms, 832 k-points): 22 s on 4 vCPUs (AMD EPYC).", "Together these used 6.0 vCPU-minutes."]}}